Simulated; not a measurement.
{"formula": "CuNb3O8", "space_group": "P2_1/c", "property": "point defect", "of": {"defect": "F on O's site", "site": ["O", "4e", 0.1475, 0.0734, 0.4527]}, "method": {"name": "HSE06 supercell at one k-point, with the atoms held where r²SCAN left them after a search in PBEsol, and corrected for its size", "program": "VASP 6.6.1, with our DFT code for the band gap and the permittivities, our DFT code for the step to the valence-band top, and pydefect 0.10.1 for the correction", "known_error": "Twenty donors' levels were 0.13 eV from measured ones on average, but the eight deeper than 0.1 eV were 0.3 off and the worst 1.2. Any check of this hybrid's levels against measurement, here or in the notes, used r²SCAN's step from the supercell's highest filled level to the valence-band top. None was repeated with the hybrid's own step, which is used here. That step is calculated in our DFT code, and is taken to be the same in VASP."}, "notes": ["Only the nearest neighbours are listed, so longer bonds may be left out.", "The remaining notes are on the crystal's structure and ground state.", "r²SCAN binds monovalent Cu in oxides too weakly against divalent Cu and the metal, by about 0.1 eV for each Cu atom in our test against measurement. So it makes Cu₂O unstable against CuO and Cu, though the real one is stable.", "r²SCAN puts Cu's and Ag's filled d levels too high, so such a compound's gap is typically 0.8 to 1.5 eV too narrow, and can close."], "caution": "Some of these results are doubtful; see the notes after them.", "values": {"host_band_gap_eV": 1.77, "stable_charges": [1, 0], "further_charges_may_be_stable": true, "transition_levels": [{"charges": "+1/0", "above_valence_band_eV": 1.29, "below_conduction_band_eV": 0.48}]}, "structure": {"cell": {"a": 7.523, "b": 5.047, "c": 15.314, "beta": 107.35}, "sites": [["Cu", "4e", 0.2409, 0.244, 0.0801], ["Nb", "4e", 0.0164, 0.7448, 0.1645], ["Nb", "4e", 0.2478, 0.7494, 0.4242], ["Nb", "4e", 0.4911, 0.2378, 0.3324], ["O", "4e", 0.0032, 0.0692, 0.0987], ["O", "4e", 0.0849, 0.581, 0.7844], ["O", "4e", 0.1475, 0.0734, 0.4527], ["O", "4e", 0.2349, 0.6025, 0.1549], ["O", "4e", 0.2782, 0.0781, 0.8452], ["O", "4e", 0.3507, 0.6028, 0.5387], ["O", "4e", 0.416, 0.0724, 0.2182], ["O", "4e", 0.4585, 0.5737, 0.8995]], "relaxed_in": "r²SCAN", "starting_structure": "a calculated one from the Materials Project"}, "ground_state": {"method": "r²SCAN", "program": "our DFT code", "energy_above_hull_meV_per_atom": 18, "magnetic_order": "none"}, "notes_on_the_results": {"notes": ["Charges from +1 to −1 were calculated, in a supercell of 96 atoms whose images lie 9.1 Å apart. There, at one mean-value k-point, away from Γ, VASP relaxed twelve defect structures with PBEsol, and then, with r²SCAN, the best at each charge that the defect held. A relaxation stops, often at its first step in the second functional, once it is predicted to gain under 4 meV more in the first or 8 meV in the second, and that gain is counted. One that runs out of steps may have up to 50 meV left. The size correction (after Kumagai and Oba) uses a static permittivity of 28 to 54 by axis. Of three sites it is on the one that is lowest at a charge of +1, by 0.04 and 0.13 eV in PBEsol. Its other charges were started only there, and on another site its levels may differ. Of the eight sites that O has, only three were calculated.", "VASP then ran HSE06 on three of the defect's structures and on the perfect cell, with the atoms held. Those are the states that were stable in r²SCAN or might become so, and the hybrid hasn't tested any other charge. The valence-band top is the perfect cell's highest level, moved by HSE06's own step from its k-point to the true top, and the gap of 1.8 eV is HSE06's by our DFT code. The step from the perfect cell's highest filled level to the valence-band top is −0.06 eV, by two HSE06 runs in our DFT code on r²SCAN's structures: the perfect supercell at its one k-point, and the crystal's own cell on a k-mesh. Having only one k-point shifts that level, usually downwards through the exact exchange, and counting the step from it cancels that error. Here that level has come out above the true top, so the step is below zero.", "As the Fermi level rises through the gap, the defect's charge goes from +1 to 0. (+1/0) lies 1.29 eV above the valence-band top and 0.48 eV below the conduction-band bottom. No negative state was found to be stable in the gap (but no starting structure put a second electron into the first one's distortion).", "Counting from the valence-band top, the study from r²SCAN's energies, in the same gap, has (+1/0) at 1.41 eV. That study's energy at a charge of 0 isn't plain r²SCAN's, whose self-interaction tends to spread a carrier. The trapped electron's energy is taken from its orbital, as calculated in the same structure without that carrier. Not all of that study's levels are settled. That study's figures are by VASP.", "At a charge of +1, it has 2 Nb at 2.10 to 2.20 Å and 1 Cu at 2.32 Å, where O had 2 Nb at 1.91 to 2.04 Å and 1 Cu at 2.08 Å. At a charge of 0, with one unpaired electron and 45% of the atoms' spin on one Nb, it has 2 Nb at 2.12 to 2.20 Å and 1 Cu at 2.26 Å, where O had 2 Nb at 1.91 to 2.04 Å and 1 Cu at 2.08 Å.", "At a charge of 0, HSE06 leaves a force of 0.8 eV/Å, net of any in the perfect cell, on an atom, so that state might gain up to some tenths of an eV by relaxing. With self-interaction taken out, the study in r²SCAN traps an electron 0.37 eV from the conduction-band bottom, at a charge of 0. Methods can differ by half an eV or more on such a carrier, even on one structure.", "At a charge of −1 the extra electrons spread widely from each of the search's usual starting structures that settled in PBEsol, whose conduction band lies too low. A DX centre isn't ruled out."]}, "run_times": {"this_property": ["Our DFT code, r²SCAN single point (48 atoms, 18 k-points): 26 s on 4 vCPUs (AMD EPYC).", "Our DFT code, HSE06 single point with band energies (48 atoms, 32 k-points, bands at 2 k-points): 9.2 min on 32 vCPUs (AMD EPYC).", "Our DFT code, r²SCAN single point with band energies (48 atoms, 36 k-points, bands at 4 k-points): 18 s on 16 vCPUs (AMD EPYC).", "Our DFT code, r²SCAN DFPT Γ-point phonons, permittivity and Born charges with their ground state (48 atoms, 48 k-points, further k-points of its own for the field's response): 11 min on 16 vCPUs (AMD EPYC).", "pydefect, finite-size charge corrections, 15 runs: 2 to 5 s each on 4 vCPUs, summing to 40 s.", "Our DFT code, HSE06 single point of the perfect supercell for the step to the valence-band top (96 atoms, 1 k-point): 35 s on 16 vCPUs (Intel Xeon).", "Our DFT code, HSE06 single point with band edges for the step to the valence-band top (48 atoms, 40 k-points): 2.0 min on 16 vCPUs (Intel Xeon).", "Its runs, timed or not, include those on the perfect crystal, and the semilocal search for the defect's structures."]}}